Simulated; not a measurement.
{"formula": "ScB4", "space_group": "P4/mbm", "property": "phonon-limited electrical resistivity", "method": {"name": "Harmonic phonons and their coupling to the electrons by linear response in r²SCAN, without spin–orbit coupling, and then the Boltzmann equation, whose result our own script scales to the converged plasma energy", "program": "dft", "known_error": "In our tests it gave 0.35 to 1.6 times the measured resistivities of 37 compounds, and typically 0.85 times."}, "notes": ["The mesh of phonons stands for a supercell 13 Å wide. The electrons' smearing of 0.4 eV, with which the phonons were calculated, can hide a weak charge-density wave. For the sums over the Fermi surface, the phonons and their coupling were interpolated onto a much denser mesh.", "The resistivity that is given without an axis is the inverse of the conductivity's mean over directions, the mean free path is a mean too, and the plasma energy a root mean square.", "In our tests on 20 superconductors, λ in r²SCAN was typically 1.5 times the value inferred from experiment."], "caution": "Some of these results are doubtful; see the notes after them.", "structure": {"cell": {"a": 6.933, "c": 3.905}, "sites": [["Sc", "4g", 0.1791, 0.6791, 0], ["B", "4e", 0, 0, 0.2021], ["B", "4h", 0.4142, 0.9142, 0.5], ["B", "8j", 0.0378, 0.1783, 0.5]], "relaxed_in": "r²SCAN", "starting_structure": "a calculated one from the Alexandria database"}, "values": {"resistivity_300K_microohm_cm": 34, "resistivity_by_axis_300K_microohm_cm": {"a": 46, "c": 23}, "resistivity_rise_300K_percent_per_K": 0.42, "resistivity_77K_microohm_cm": 4.0, "resistivity_of_8nm_wire_along_best_of_three_axes_300K_microohm_cm": 43, "current_weighted_mean_free_path_300K_nm": 8.8, "drude_lifetime_300K_fs": 13, "electronic_thermal_conductivity_by_wiedemann_franz_300K_W_per_m_K": 21, "plasma_energy_eV": 3.3, "plasma_energy_by_axis_eV": {"a": 2.8, "c": 4.2}, "root_mean_square_fermi_speed_1e6_m_per_s": 0.58, "states_of_both_spins_at_fermi_level_per_eV_per_atom": 0.12, "electron_phonon_coupling_lambda": 0.35, "transport_electron_phonon_coupling": 0.37, "phonon_energy_below_which_half_of_the_transport_coupling_lies_meV": 20, "phonon_energy_below_which_half_of_the_resistivity_at_77K_lies_meV": 17}, "ground_state": {"method": "r²SCAN", "program": "dft", "energy_above_hull_meV_per_atom": 24, "magnetic_order": "none"}, "notes_on_the_results": {"notes": ["In μΩ cm, the resistivity is 1207 times the transport coupling, λ_tr, over the square of the plasma energy in eV, times 0.85 for how fully 300 K excites the phonons, and times 0.99 for the rest: the current favours the states that scatter least, and the bands change within kT of the Fermi level. The rise with temperature and the value at 77 K are by Ziman's formula, which at 77 K lay 10 to 80% above the full Boltzmann equation in our tests.", "The wire is a square one along c, the best of three directions at right angles, whose walls scatter every electron diffusely. Wires in other directions may differ: in our two tests on cubic metals, they gave up to 7% more in NiAl, and about twice as much in ReO₃.", "The mean free path isn't scaled to the converged plasma energy, and its convergence with the mesh for the Fermi surface wasn't checked. With an eighth of the points on the mesh for the Fermi surface, the resistivity comes out within 1%, and the wire's differs by 2%. The full mesh's density of states is within 3% of the converged one. The phonons' own mesh wasn't refined. At q = (0.5, 0, 0) and q = (0.5, 0, 0.5) in the reciprocal axes of the cell that is given, where a distortion would double the primitive cell, the phonons are merely interpolated, so an instability there could be missed."]}, "run_times": {"this_property": ["r²SCAN single point, 2 runs (20 atoms): 7 s (48 k-points) and 26 s (450 k-points) on 4 vCPUs (Intel Xeon Platinum 8488C).", "r²SCAN relaxation (20 atoms, 192 k-points, 2 steps): 16 s on 4 vCPUs (Intel Xeon Platinum 8488C).", "r²SCAN DFPT electron–phonon coupling with its ground state, Boltzmann resistivity and Eliashberg equations (20 atoms, 216 k-points, 8-point q-mesh, 4,096-point fine k- and q-mesh): 50 min on 60 vCPUs (Intel Xeon).", "Together these used 50 vCPU-hours."]}}